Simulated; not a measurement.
{"series": "Water molecules in amorphous In–Ga–Zn oxide (In:Ga:Zn = 1:2:1)", "what_changes": "the site", "about": "These values are gathered from the members' own records, and the series may have further members that aren't given here. A pair of members is compared in the methods that have both. The methods disagree on it if two put it in opposite orders, each by more than any stated margin, and it's otherwise too close to tell if one is within that margin. Signs are counted likewise. A percentage is null where the mean size is within the margin. Agreement between methods doesn't show that they're right.", "quantities": [{"quantity": "the formation energy at charge 0, as two hydroxyls, in eV", "methods_and_checks": ["Plane-wave PAW DFT in our DFT code, in periodic amorphous cells of about 72 metal atoms that a learned potential quenched and r²SCAN relaxed. r²SCAN found the structures, and the hybrids are single points there. DD-PBE0 has 1/ε∞ of exact exchange, and HISS is a double range-separated hybrid. Each site is an O that was chosen beside its cell's widest void. \"HSE06, relaxed\" is no single point, but has each structure converged again in HSE06. At each charge DFT relaxed starting structures about the site. Where a first round of those gave a form of the wanted sort, with an even number of electrons, a learned potential proposed more. The lowest form of that sort was taken, which needn't be the lowest in the cell. Where hops were searched, it then settled, step by step, into any lower minimum that it reaches with its charge kept, either over less than 0.2 eV or, if that minimum is no hop away, by a way no higher than its lowest hop. The film wasn't annealed about it. Only the neutral molecule was searched, whole or split into two hydroxyls. For those, each H in turn was also tried on every O within 6 Å of the chosen one, so they needn't be neighbours. The first starts lay within about 3.5 Å of the chosen O, and were followed wherever they relaxed to. No dispersion correction was added, which would lower a molecule's energy in the film. Its turning and rattling are treated as harmonic vibrations, which is crude in a wide void. A formation energy counts from the free molecule at rest. A site that has no such form, as one that traps nothing, has no value. At 30 sites of ten such defects in three compositions, r²SCAN's search was repeated with up to twice the starts and other random shakes. Of their 55 forms, 51 kept their energy within 0.05 eV. The other four differed by 0.3 to 0.5 eV (20 to 35% of r²SCAN's mean gap), two each way, so a search can miss a lower form. In cells four times as large, relaxed again in r²SCAN at the lower cutoff and with no new search, 55 formation energies moved by 0.13 eV, and 39 levels by 0.12 (root mean squares; both about 9% of that gap). Those of charged added O, of two holes and of two trapped electrons moved by up to 0.5. At the same structures, 16 r²SCAN levels differed in VASP by 0.04 eV, and 47 formation energies by 0.08 (root mean squares; 3 and 6% of that gap). No energy or level of this defect in an amorphous film was compared with a measurement, so those and their trends with composition are unchecked. In crystals, the enthalpies of making Zn(OH)₂, GaOOH and In(OH)₃ from their metals' oxides and water vapour were compared with measured ones, at 298 K and with r²SCAN's harmonic modes. HSE06's were 20% off (0.14 eV for each H₂O; a root mean square), within our bar of 0.2 eV, DD-PBE0's 19%, HISS's 18% and r²SCAN's 6%. HSE06's changes between metals were off by 97% of the measured changes (0.2 eV), which misses our bar of 50%, mostly as it binds GaOOH's water too weakly. The other hybrids' were about as far off, and r²SCAN's by 25%."], "members": [{"member": "cell 1, site 104", "r²SCAN": -0.7, "HSE06": -0.31, "DD-PBE0": -0.31, "HISS": -0.24, "HSE06, relaxed": -0.31}, {"member": "cell 2, site 126", "r²SCAN": -1.39, "HSE06": -0.97, "DD-PBE0": -0.98, "HISS": -0.95, "HSE06, relaxed": -0.97}, {"member": "cell 3, site 139", "r²SCAN": -1.25, "HSE06": -0.92, "DD-PBE0": -0.96, "HISS": -0.99, "HSE06, relaxed": -0.93}, {"member": "cell 4, site 139", "r²SCAN": -1.22, "HSE06": -0.96, "DD-PBE0": -1.02, "HISS": -1.16, "HSE06, relaxed": -1.01}, {"member": "cell 5, site 112", "note": "Its defect led to a lower form of the cell.", "r²SCAN": -1.78, "HSE06": -1.46, "DD-PBE0": -1.52, "HISS": -1.66, "HSE06, relaxed": -1.47}, {"member": "cell 6, site 122", "r²SCAN": -1.45, "HSE06": -1.11, "DD-PBE0": -1.14, "HISS": -1.21, "HSE06, relaxed": -1.11}, {"member": "cell 7, site 85", "r²SCAN": -1.37, "HSE06": -0.9, "DD-PBE0": -0.9, "HISS": -0.79, "HSE06, relaxed": -0.91}, {"member": "cell 8, site 106", "r²SCAN": -1.47, "HSE06": -1.23, "DD-PBE0": -1.28, "HISS": -1.38, "HSE06, relaxed": -1.24}], "agreement": {"margin": 0.05, "all methods": {"on_each_member's_sign": {"agree": 8, "disagree": 0}, "on_each_pair's_order": {"agree": 20, "disagree": 3, "too_close_to_tell": 5}}, "HSE06 against r²SCAN": {"on_each_member's_sign": {"agree": 8, "disagree": 0}, "on_each_pair's_order": {"agree": 21, "disagree": 1, "too_close_to_tell": 6}, "mean_difference": 0.346, "mean_absolute_difference_as_percent_of_the_mean_size": 26.1, "mean_absolute_difference_in_changes_between_members_as_percent_of_their_mean_size": 27.9}, "DD-PBE0 against r²SCAN": {"on_each_member's_sign": {"agree": 8, "disagree": 0}, "on_each_pair's_order": {"agree": 21, "disagree": 2, "too_close_to_tell": 5}, "mean_difference": 0.315, "mean_absolute_difference_as_percent_of_the_mean_size": 23.7, "mean_absolute_difference_in_changes_between_members_as_percent_of_their_mean_size": 36.3}, "HISS against r²SCAN": {"on_each_member's_sign": {"agree": 8, "disagree": 0}, "on_each_pair's_order": {"agree": 20, "disagree": 3, "too_close_to_tell": 5}, "mean_difference": 0.281, "mean_absolute_difference_as_percent_of_the_mean_size": 21.2, "mean_absolute_difference_in_changes_between_members_as_percent_of_their_mean_size": 68.6}, "HSE06, relaxed against r²SCAN": {"on_each_member's_sign": {"agree": 8, "disagree": 0}, "on_each_pair's_order": {"agree": 21, "disagree": 1, "too_close_to_tell": 6}, "mean_difference": 0.335, "mean_absolute_difference_as_percent_of_the_mean_size": 25.2, "mean_absolute_difference_in_changes_between_members_as_percent_of_their_mean_size": 31.4}}}, {"quantity": "the formation energy at charge 0, as a whole molecule, in eV", "methods_and_checks": ["Plane-wave PAW DFT in our DFT code, in periodic amorphous cells of about 72 metal atoms that a learned potential quenched and r²SCAN relaxed. r²SCAN found the structures, and the hybrids are single points there. DD-PBE0 has 1/ε∞ of exact exchange, and HISS is a double range-separated hybrid. Each site is an O that was chosen beside its cell's widest void. \"HSE06, relaxed\" is no single point, but has each structure converged again in HSE06. At each charge DFT relaxed starting structures about the site. Where a first round of those gave a form of the wanted sort, with an even number of electrons, a learned potential proposed more. The lowest form of that sort was taken, which needn't be the lowest in the cell. Where hops were searched, it then settled, step by step, into any lower minimum that it reaches with its charge kept, either over less than 0.2 eV or, if that minimum is no hop away, by a way no higher than its lowest hop. The film wasn't annealed about it. Only the neutral molecule was searched, whole or split into two hydroxyls. For those, each H in turn was also tried on every O within 6 Å of the chosen one, so they needn't be neighbours. The first starts lay within about 3.5 Å of the chosen O, and were followed wherever they relaxed to. No dispersion correction was added, which would lower a molecule's energy in the film. Its turning and rattling are treated as harmonic vibrations, which is crude in a wide void. A formation energy counts from the free molecule at rest. A site that has no such form, as one that traps nothing, has no value. At 30 sites of ten such defects in three compositions, r²SCAN's search was repeated with up to twice the starts and other random shakes. Of their 55 forms, 51 kept their energy within 0.05 eV. The other four differed by 0.3 to 0.5 eV (20 to 35% of r²SCAN's mean gap), two each way, so a search can miss a lower form. In cells four times as large, relaxed again in r²SCAN at the lower cutoff and with no new search, 55 formation energies moved by 0.13 eV, and 39 levels by 0.12 (root mean squares; both about 9% of that gap). Those of charged added O, of two holes and of two trapped electrons moved by up to 0.5. At the same structures, 16 r²SCAN levels differed in VASP by 0.04 eV, and 47 formation energies by 0.08 (root mean squares; 3 and 6% of that gap). No energy or level of this defect in an amorphous film was compared with a measurement, so those and their trends with composition are unchecked. In crystals, the enthalpies of making Zn(OH)₂, GaOOH and In(OH)₃ from their metals' oxides and water vapour were compared with measured ones, at 298 K and with r²SCAN's harmonic modes. HSE06's were 20% off (0.14 eV for each H₂O; a root mean square), within our bar of 0.2 eV, DD-PBE0's 19%, HISS's 18% and r²SCAN's 6%. HSE06's changes between metals were off by 97% of the measured changes (0.2 eV), which misses our bar of 50%, mostly as it binds GaOOH's water too weakly. The other hybrids' were about as far off, and r²SCAN's by 25%."], "members": [{"member": "cell 1, site 104", "r²SCAN": -0.6, "HSE06": -0.26, "DD-PBE0": -0.28, "HISS": -0.32, "HSE06, relaxed": -0.26}, {"member": "cell 2, site 126", "r²SCAN": -0.66, "HSE06": -0.32, "DD-PBE0": -0.36, "HISS": -0.45, "HSE06, relaxed": -0.32}, {"member": "cell 3, site 139", "r²SCAN": -0.33, "HSE06": 0.0, "DD-PBE0": -0.05, "HISS": -0.15, "HSE06, relaxed": 0.0}, {"member": "cell 4, site 139", "r²SCAN": -0.81, "HSE06": -0.51, "DD-PBE0": -0.55, "HISS": -0.65, "HSE06, relaxed": -0.51}, {"member": "cell 5, site 112", "note": "Its defect led to a lower form of the cell.", "r²SCAN": -1.1, "HSE06": -0.71, "DD-PBE0": -0.7, "HISS": -0.66, "HSE06, relaxed": -0.7}, {"member": "cell 6, site 122", "r²SCAN": -0.88, "HSE06": -0.55, "DD-PBE0": -0.57, "HISS": -0.61, "HSE06, relaxed": -0.55}, {"member": "cell 7, site 85", "r²SCAN": -0.76, "HSE06": -0.45, "DD-PBE0": -0.49, "HISS": -0.59, "HSE06, relaxed": -0.45}, {"member": "cell 8, site 106", "r²SCAN": -1.0, "HSE06": -0.67, "DD-PBE0": -0.69, "HISS": -0.71, "HSE06, relaxed": -0.67}], "agreement": {"margin": 0.05, "all methods": {"on_each_member's_sign": {"agree": 7, "disagree": 0, "too_close_to_tell": 1}, "on_each_pair's_order": {"agree": 22, "disagree": 0, "too_close_to_tell": 6}}, "HSE06 against r²SCAN": {"on_each_member's_sign": {"agree": 7, "disagree": 0, "too_close_to_tell": 1}, "on_each_pair's_order": {"agree": 25, "disagree": 0, "too_close_to_tell": 3}, "mean_difference": 0.334, "mean_absolute_difference_as_percent_of_the_mean_size": 43.5, "mean_absolute_difference_in_changes_between_members_as_percent_of_their_mean_size": 10.0}, "DD-PBE0 against r²SCAN": {"on_each_member's_sign": {"agree": 7, "disagree": 0, "too_close_to_tell": 1}, "on_each_pair's_order": {"agree": 25, "disagree": 0, "too_close_to_tell": 3}, "mean_difference": 0.306, "mean_absolute_difference_as_percent_of_the_mean_size": 39.9, "mean_absolute_difference_in_changes_between_members_as_percent_of_their_mean_size": 16.4}, "HISS against r²SCAN": {"on_each_member's_sign": {"agree": 8, "disagree": 0}, "on_each_pair's_order": {"agree": 22, "disagree": 0, "too_close_to_tell": 6}, "mean_difference": 0.25, "mean_absolute_difference_as_percent_of_the_mean_size": 32.6, "mean_absolute_difference_in_changes_between_members_as_percent_of_their_mean_size": 36.0}, "HSE06, relaxed against r²SCAN": {"on_each_member's_sign": {"agree": 7, "disagree": 0, "too_close_to_tell": 1}, "on_each_pair's_order": {"agree": 25, "disagree": 0, "too_close_to_tell": 3}, "mean_difference": 0.335, "mean_absolute_difference_as_percent_of_the_mean_size": 43.6, "mean_absolute_difference_in_changes_between_members_as_percent_of_their_mean_size": 10.9}}}, {"quantity": "the energy of the lowest two hydroxyls over the lowest whole molecule's, in eV", "methods_and_checks": ["Plane-wave PAW DFT in our DFT code, in periodic amorphous cells of about 72 metal atoms that a learned potential quenched and r²SCAN relaxed. r²SCAN found the structures, and the hybrids are single points there. DD-PBE0 has 1/ε∞ of exact exchange, and HISS is a double range-separated hybrid. Each site is an O that was chosen beside its cell's widest void. \"HSE06, relaxed\" is no single point, but has each structure converged again in HSE06. At each charge DFT relaxed starting structures about the site. Where a first round of those gave a form of the wanted sort, with an even number of electrons, a learned potential proposed more. The lowest form of that sort was taken, which needn't be the lowest in the cell. Where hops were searched, it then settled, step by step, into any lower minimum that it reaches with its charge kept, either over less than 0.2 eV or, if that minimum is no hop away, by a way no higher than its lowest hop. The film wasn't annealed about it. Only the neutral molecule was searched, whole or split into two hydroxyls. For those, each H in turn was also tried on every O within 6 Å of the chosen one, so they needn't be neighbours. The first starts lay within about 3.5 Å of the chosen O, and were followed wherever they relaxed to. No dispersion correction was added, which would lower a molecule's energy in the film. Its turning and rattling are treated as harmonic vibrations, which is crude in a wide void. A formation energy counts from the free molecule at rest. A site that has no such form, as one that traps nothing, has no value. At 30 sites of ten such defects in three compositions, r²SCAN's search was repeated with up to twice the starts and other random shakes. Of their 55 forms, 51 kept their energy within 0.05 eV. The other four differed by 0.3 to 0.5 eV (20 to 35% of r²SCAN's mean gap), two each way, so a search can miss a lower form. In cells four times as large, relaxed again in r²SCAN at the lower cutoff and with no new search, 55 formation energies moved by 0.13 eV, and 39 levels by 0.12 (root mean squares; both about 9% of that gap). Those of charged added O, of two holes and of two trapped electrons moved by up to 0.5. At the same structures, 16 r²SCAN levels differed in VASP by 0.04 eV, and 47 formation energies by 0.08 (root mean squares; 3 and 6% of that gap). No energy or level of this defect in an amorphous film was compared with a measurement, so those and their trends with composition are unchecked. In crystals, the enthalpies of making Zn(OH)₂, GaOOH and In(OH)₃ from their metals' oxides and water vapour were compared with measured ones, at 298 K and with r²SCAN's harmonic modes. HSE06's were 20% off (0.14 eV for each H₂O; a root mean square), within our bar of 0.2 eV, DD-PBE0's 19%, HISS's 18% and r²SCAN's 6%. HSE06's changes between metals were off by 97% of the measured changes (0.2 eV), which misses our bar of 50%, mostly as it binds GaOOH's water too weakly. The other hybrids' were about as far off, and r²SCAN's by 25%."], "members": [{"member": "cell 1, site 104", "r²SCAN": -0.1, "HSE06": -0.04, "DD-PBE0": -0.03, "HISS": 0.08, "HSE06, relaxed": -0.04}, {"member": "cell 2, site 126", "r²SCAN": -0.74, "HSE06": -0.65, "DD-PBE0": -0.62, "HISS": -0.5, "HSE06, relaxed": -0.64}, {"member": "cell 3, site 139", "r²SCAN": -0.92, "HSE06": -0.92, "DD-PBE0": -0.91, "HISS": -0.85, "HSE06, relaxed": -0.93}, {"member": "cell 4, site 139", "r²SCAN": -0.41, "HSE06": -0.45, "DD-PBE0": -0.47, "HISS": -0.51, "HSE06, relaxed": -0.49}, {"member": "cell 5, site 112", "note": "Its defect led to a lower form of the cell.", "r²SCAN": -0.68, "HSE06": -0.76, "DD-PBE0": -0.82, "HISS": -0.99, "HSE06, relaxed": -0.76}, {"member": "cell 6, site 122", "r²SCAN": -0.57, "HSE06": -0.56, "DD-PBE0": -0.58, "HISS": -0.6, "HSE06, relaxed": -0.56}, {"member": "cell 7, site 85", "r²SCAN": -0.6, "HSE06": -0.45, "DD-PBE0": -0.4, "HISS": -0.21, "HSE06, relaxed": -0.46}, {"member": "cell 8, site 106", "r²SCAN": -0.47, "HSE06": -0.56, "DD-PBE0": -0.59, "HISS": -0.67, "HSE06, relaxed": -0.57}], "agreement": {"margin": 0.05, "all methods": {"on_each_member's_sign": {"agree": 7, "disagree": 1}, "on_each_pair's_order": {"agree": 19, "disagree": 7, "too_close_to_tell": 2}}, "HSE06 against r²SCAN": {"on_each_member's_sign": {"agree": 7, "disagree": 0, "too_close_to_tell": 1}, "on_each_pair's_order": {"agree": 23, "disagree": 2, "too_close_to_tell": 3}, "mean_difference": 0.0125, "mean_absolute_difference_as_percent_of_the_mean_size": 11.6, "mean_absolute_difference_in_changes_between_members_as_percent_of_their_mean_size": 35.3}, "DD-PBE0 against r²SCAN": {"on_each_member's_sign": {"agree": 7, "disagree": 0, "too_close_to_tell": 1}, "on_each_pair's_order": {"agree": 21, "disagree": 3, "too_close_to_tell": 4}, "mean_difference": 0.00875, "mean_absolute_difference_as_percent_of_the_mean_size": 16.3, "mean_absolute_difference_in_changes_between_members_as_percent_of_their_mean_size": 49.6}, "HISS against r²SCAN": {"on_each_member's_sign": {"agree": 7, "disagree": 1}, "on_each_pair's_order": {"agree": 19, "disagree": 7, "too_close_to_tell": 2}, "mean_difference": 0.03, "mean_absolute_difference_as_percent_of_the_mean_size": 33.9, "mean_absolute_difference_in_changes_between_members_as_percent_of_their_mean_size": 99.9}, "HSE06, relaxed against r²SCAN": {"on_each_member's_sign": {"agree": 7, "disagree": 0, "too_close_to_tell": 1}, "on_each_pair's_order": {"agree": 23, "disagree": 2, "too_close_to_tell": 3}, "mean_difference": 0.005, "mean_absolute_difference_as_percent_of_the_mean_size": 12.9, "mean_absolute_difference_in_changes_between_members_as_percent_of_their_mean_size": 37.5}}}]}